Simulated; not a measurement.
{"formula": "La2MgNiO6", "space_group": "R-3", "property": "point defect", "of": {"defect": "N on O's site"}, "method": {"name": "DD-RSH-CAM supercell at one k-point, with the atoms held where r²SCAN left them after a search in PBEsol, and corrected for its size", "program": "VASP 6.6.1, with our DFT code for the band gap and the permittivities, and pydefect 0.10.1 for the correction", "known_error": "Four deep acceptors' levels were 0.4 to 1.2 eV deeper than measured."}, "notes": ["Charges from +3 to −1 were calculated, in a supercell of 80 atoms whose images lie 10.8 Å apart. There, at one mean-value k-point, away from Γ, VASP relaxed 17 defect structures with PBEsol, and then, with r²SCAN, the best at each charge that the defect held. A relaxation stops, often at its first step in the second functional, once it is predicted to gain under 4 meV more in the first or 8 meV in the second, and that gain is counted. One that runs out of steps may have up to 50 meV left. The size correction (after Kumagai and Oba) uses a static permittivity of 22 to 27 by axis.", "VASP then ran DD-RSH-CAM on six of the defect's structures and on the perfect cell, with the atoms held. Those are the states that were stable in r²SCAN or might become so, and the hybrid hasn't tested any other charge. The valence-band top is the perfect cell's highest level, moved by r²SCAN's step from its k-point to the true top, and the gap of 3.6 eV is DD-RSH-CAM's by our DFT code. DD-RSH-CAM's share of exact exchange falls from 100% at short range to 16% at long range, which is the inverse of the crystal's electronic permittivity, and is half way between at 0.3 Å. Where a band edge is made of d levels whose shell isn't full, DD-RSH-CAM's gap can be far too wide: by 1 to 3 eV in the monoxides from MnO to NiO (Liu et al., 2020, J. Phys.: Condens. Matter 32, 015502). In our tests it is 0.7 eV too wide in TiO₂, whose shell is empty, and in LiCoO₂, whose cobalt has no moment, it is 6.5 eV where HSE06 gives 4.2.", "Only the nearest neighbours are listed, so longer bonds may be left out. The host's Ni may turn high-spin beside a defect, which wasn't sought, so lower states may have been missed.", "The remaining notes are on the crystal's structure and ground state.", "The gap in r²SCAN is typically 20 to 30% too narrow, by our tests."], "caution": "Some of these results are doubtful; see the notes after them.", "structure": {"cell": {"a": 5.474, "c": 13.174}, "sites": [["La", "6c", 0, 0, 0.2508], ["Mg", "3a", 0, 0, 0], ["Ni", "3b", 0, 0, 0.5], ["O", "18f", 0.0152, 0.4572, 0.2475]], "relaxed_in": "r²SCAN", "starting_structure": "a calculated one from the Materials Project"}, "values": {"host_band_gap_eV": 3.57, "stable_charges": null, "transition_levels": [{"charges": "+2/0", "above_valence_band_eV": null, "below_conduction_band_eV": null}, {"charges": "0/-1", "above_valence_band_eV": null, "below_conduction_band_eV": null}]}, "ground_state": {"method": "r²SCAN", "program": "our DFT code", "energy_above_hull_meV_per_atom": 0, "magnetic_order": "none"}, "notes_on_the_results": {"notes": ["At a charge of +1 it was run only without spin, between two states that have spin. So a lower state there may have been missed, and the level that skips it isn't settled.", "As the Fermi level rises through the gap, the defect's charge seems to go from +2 to 0, then −1. (+2/0) isn't settled, and came out 1.79 eV above the valence-band top and 1.78 eV below the conduction-band bottom. It takes more than one electron at once (negative U), and there the charge +1 lies 0.97 eV higher. (0/−1) isn't settled, and came out 3.55 eV above the valence-band top and 0.02 eV below the conduction-band bottom.", "Counting from the valence-band top, the study from r²SCAN's energies, in HSE06's gap of 2.7 eV, has (+3/+2) at 0.04 eV; (+2/+1) at 1.28 eV; (+1/0) at 1.28 eV; (0/−1) at 1.93 eV. That puts (+3/+2) 2.64 eV, (+2/+1) 1.40 eV, (+1/0) 1.39 eV and (0/−1) 0.74 eV below HSE06's conduction-band bottom.", "At a charge of −1, it has 1 Ni at 1.86 Å, 1 Mg at 2.04 Å and 3 La at 2.42 to 2.67 Å, where O had 1 Ni at 1.87 Å, 1 Mg at 2.02 Å and 3 La at 2.46 to 2.74 Å. At a charge of 0, with one unpaired electron, it has 1 Ni at 1.82 Å, 1 Mg at 2.11 Å and 3 La at 2.53 to 2.74 Å, where O had 1 Ni at 1.87 Å, 1 Mg at 2.02 Å and 3 La at 2.46 to 2.74 Å. At a charge of +2, with one unpaired electron, it has 1 O at 1.34 Å, 1 Ni at 1.83 Å and 1 La at 2.72 Å, where O had 1 Ni at 1.87 Å, 1 Mg at 2.02 Å and 3 La at 2.46 to 2.74 Å (of which 2 La are now 3.00 to 3.16 Å away and 1 Mg is now 2.27 Å away), and lies 0.6 Å off the site, and one O atom has moved 0.8 Å towards the defect's site.", "At a charge of +2, DD-RSH-CAM leaves a force of 1.6 eV/Å, net of any in the perfect cell, on an atom, so that state might gain up to some tenths of an eV by relaxing.", "At a charge of +2 and 0 the host's own atoms have taken moments in the hybrid, which the runs without spin lack. That can make it far too stable, so these levels and energies can't be trusted.", "In r²SCAN another spin lay about as low at a charge of +1. The hybrid wasn't run with that spin, so such a charge may be more stable than it seems here."]}, "run_times": {"this_property": ["Our DFT code, r²SCAN DFPT permittivity and Born charges with their ground state (10 atoms, 5×5×5 k-mesh, further k-points of its own for the field's response): 18 s on 16 vCPUs (Intel Xeon).", "Our DFT code, RPA@r²SCAN dielectric matrix at one q-point with its ground state (10 atoms, 4 k-points, 1,023 empty bands, 150 eV screening cutoff): 9 s on 16 vCPUs (Intel Xeon).", "Our DFT code, DD-RSH-CAM single point (10 atoms, 98 k-points): 41 s on 16 vCPUs (Intel Xeon).", "Our DFT code, DD-RSH-CAM's screened stand-in single point with band energies (10 atoms, 98 k-points, bands at 1 k-point): 59 s on 16 vCPUs (Intel Xeon).", "Our DFT code, r²SCAN single point (10 atoms, 98 k-points): 15 s on 4 vCPUs (Intel Xeon).", "Our DFT code, HSE06 single point with band energies (10 atoms, 98 k-points, bands at 1 k-point): 42 s on 16 vCPUs (Intel Xeon).", "Our DFT code, r²SCAN single point with band energies (10 atoms, 162 k-points, bands at 4 k-points): 8 s on 4 vCPUs (Intel Xeon).", "Our DFT code, r²SCAN DFPT Γ-point phonons, permittivity and Born charges with their ground state (10 atoms, 5×5×5 k-mesh, further k-points of its own for the field's response): 14 s on 16 vCPUs (AMD EPYC).", "pydefect, finite-size charge corrections, 28 runs: 2 to 4 s each on 4 vCPUs, summing to 74 s.", "Its runs, timed or not, include those on the perfect crystal, and the semilocal search for the defect's structures."]}}